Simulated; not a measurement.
{"formula": "Rb3K3MgCl8", "space_group": "R-3m", "property": "electric field gradients and quadrupole couplings", "method": {"name": "r²SCAN+rVV10", "program": "dft", "known_error": "In our tests on 74 crystals, 83 quadrupole couplings of various elements lay typically 10% from the measured ones, and within 25% four times in five, though small ones can be far off."}, "notes": ["The gradients are for atoms at rest. Vzz is the tensor's principal value of largest size. A coupling is the size of eQVzz/h, for the isotope's tabulated quadrupole moment Q (Stone, IAEA, INDC(NDS)-0833, 2021). A site's number counts its element's sites in the structure's order.", "The remaining notes are on the crystal's structure and ground state.", "The gap of a halide in r²SCAN+rVV10 is typically 25 to 35% too narrow, by our tests."], "caution": "Some of these results are doubtful; see the notes after them.", "structure": {"cell": {"a": 8.772, "c": 22.291}, "sites": [["Rb", "9d", 0.5, 0, 0.5], ["K", "9e", 0.5, 0, 0], ["Mg", "3a", 0, 0, 0], ["Cl", "6c", 0, 0, 0.2549], ["Cl", "18h", 0.1383, 0.8617, 0.0656]], "relaxed_in": "r²SCAN+rVV10", "starting_structure": "a calculated one from the Alexandria database"}, "values": {"sites": {"Rb": {"Vzz_1e21_V_per_m2": -4.1, "asymmetry": 0.99, "isotope": "87Rb", "quadrupole_coupling_size_MHz": 13.2, "highest_NQR_line_MHz": 7.63}, "K": {"Vzz_1e21_V_per_m2": 1.66, "asymmetry": 0.5, "isotope": "39K", "quadrupole_coupling_size_MHz": 2.42, "highest_NQR_line_MHz": 1.26}, "Mg": {"Vzz_1e21_V_per_m2": 0.056, "asymmetry": 0.0, "isotope": "25Mg", "quadrupole_coupling_size_MHz": 0.268, "highest_NQR_line_MHz": 0.08}, "Cl1": {"Vzz_1e21_V_per_m2": 0.33, "asymmetry": 0.0, "Vzz_axis": "along c", "isotope": "35Cl", "quadrupole_coupling_size_MHz": 0.66, "highest_NQR_line_MHz": 0.33}, "Cl2": {"Vzz_1e21_V_per_m2": 4.14, "asymmetry": 0.08, "Vzz_axis": "towards a neighbouring Mg", "isotope": "35Cl", "quadrupole_coupling_size_MHz": 8.18, "highest_NQR_line_MHz": 4.09}}}, "ground_state": {"method": "r²SCAN+rVV10", "program": "dft", "energy_above_hull_meV_per_atom": 41, "magnetic_order": "none"}, "notes_on_the_results": {"notes": ["By Löwdin's projections, Cl1's p orbital along the axis of Vzz holds 1.94 electrons, and the two across it 1.94 each on average; Cl2's p orbital along the axis of Vzz holds 1.91 electrons, and the two across it 1.95 each on average. These counts move charge from anions to cations, so they compare only between sites with like neighbours, and to about 0.03 electron. In our tests an imbalance of under 0.2 electron followed the gradient poorly.", "Where the asymmetry is near 1, Vzz's sign and axis say little."]}, "run_times": {"this_property": ["r²SCAN+rVV10 single point with electric field gradients (15 atoms, 108 k-points): 31 s on 4 vCPUs (Intel Xeon).", "r²SCAN+rVV10 single point (15 atoms, 108 k-points): 50 s on 4 vCPUs (Intel Xeon).", "Together these used 5.4 vCPU-minutes."]}}